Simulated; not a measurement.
{"material": "amorphous SiO₂", "defect": "interstitial Au", "method": "These results are calculated by density functional theory, in the hybrid HSE06 unless a key names another functional. The film is modelled by 6 periodic cells, with no surface, which were chosen from 12 for a low energy, a wide gap and few dangling bonds. First the learned potential PET-MAD-S 1.6 quenched them from the melt at about 80 K/ps, with springs to keep hot anions from pairing. r²SCAN then aged each by keeping whichever of over 100 local disturbances lowered it, and r²SCAN+rVV10 relaxed it to zero stress. Plain r²SCAN then relaxed its atoms once more. Each site is a random hollow of a cell. The film only relaxes about the defect, and isn't melted or annealed with it, so an impurity that was there during growth may be bonded otherwise. The search can move the defect by a bond or more, and to another place at each charge. Our plane-wave PAW DFT code relaxed each charge at fixed volume and spin, first in r²SCAN (500 eV) from distorted starts and from the neighbouring charges' structures, and then in HSE06 (450 eV) from the best of those, at the k-point (¼, ¼, ¼), with Γ too for the band edges. Spin–orbit coupling and zero-point motion are left out. Charged cells have Kumagai and Oba's correction, and vertical levels that of Gake et al., both in our own code, with the film's dielectric constants from perturbation theory in r²SCAN, at Γ in one to three of its cells.", "known_error": "In our tests, mostly on vacancies, H and main-group guests in oxides and nitrides, a site's thermodynamic level in HSE06 moved by 0.05 eV in VASP at the same structures (root mean square), by 0.2 in a cell four times as large, and by 0.2 with 60% more starts, which moved a mean of six sites by 0.1. Most hardly moved, and a few by 1 eV or more. Those starts moved HSE06's vertical levels by 0.4 eV, and formation energies in both HSE06 and r²SCAN by 0.2, apart from two sites in Si₃N₄. Where we compared them, HSE06's gaps of such cells lay from about 1.5 eV under measured ones (SiO₂ and AlN) to about 1 over (Nb₂O₅), so whether a level near an edge is in a real film's gap isn't settled.", "check_against_measurements": "In HSE06, eleven vertical levels in amorphous oxides were 0.9 eV from measured absorption, photoemission and detrapping energies (root mean square), which misses our bar of 0.6, though an absorption also has the attraction that these leave out. The error in a change was 1.2 eV, against 2.1 for predicting none. HSE06's thermodynamic levels in two silicate glasses failed against redox potentials in melts: under 80% of pairs were in order, and changes were worse than predicting none. A melt compensates each charge and these cells don't, and the errors follow the defect's charge, by about 1 eV for each unit.", "warnings": ["Some of these results are doubtful; see the notes after them."], "definitions": "A level is the Fermi level at which two relaxed charges are equal in energy, whatever barrier lies between them. A vertical level keeps the atoms of its first charge, and has no attraction between electron and hole. Each method's edges are its own highest filled and lowest empty levels of the same cell with nothing added. They can be tail states, and they and the film's own traps can lie on the miscoordinated atoms that a fast quench leaves. U is the level at which a charge gains an electron less that at which it loses one. It is given only at sites where every carrier is on or beside the defect, and the spin on the Au changes in both steps with no bond between anions made or broken, so its mean needn't be the difference of the mean levels. A carrier counts as spread if under about half of it lies in a sphere of 15 atoms' volume. So small a cell can't hold a shallow, hydrogen-like state. A state with no unpaired electron is spin-restricted. Each method has its own state of each charge, which is the lowest that it found, except that one with a spread carrier has to be 0.7 eV lower to count, and one with a carrier trapped elsewhere 0.5 eV. Charges that weren't tried can be lower, as the film itself can trap further carriers. A bond is any contact within 0.45 Å of the covalent radii's sum that no third atom bridges at over 80°. Formation energies have the Fermi level at the method's own valence edge, and exchange atoms with fcc Au. They leave out what the glass itself gained, where undoing the defect shows a gain. If the Au held all the change, its formal valence would be the charge. An atom's spin or share is that in its Voronoi cell.", "charges_tried": ["+2", "+1", "0", "−1"], "charges_left_out_as_too_large_for_the_cell": ["+3"], "site": "6 of 6", "place_angstrom": [9.07, 8.02, -0.02], "the_host_cells_atoms_by_number_of_bonds_in_r2scan": {"O": {"2": 72}, "Si": {"4": 36}}, "structure_before_relaxing_made_from_the_r2scan_host": {"lattice_angstrom": [[11.895, -0.315, -0.535], [-0.315, 11.763, -0.245], [-0.535, -0.245, 11.568]], "positions_angstrom": {"O1": [7.01, 2.31, 7.44], "O2": [3.79, 7.68, 5.48], "O3": [6.27, 6.72, 5.61], "O4": [5.13, 6.77, 0.76], "O5": [3.93, 9.84, 2.13], "O6": [6.2, 2.15, 0.77], "O7": [4.77, 0.91, 2.58], "O8": [8.99, 0.63, 6.83], "O9": [10.83, 5.07, 5.82], "O10": [11.4, 1.51, 8.77], "O11": [4.18, 3.23, 3.4], "O12": [0.66, 2.2, 5.0], "O13": [10.05, 10.08, 6.47], "O14": [0.04, 6.63, 8.41], "O15": [2.13, 10.5, 0.28], "O16": [8.41, 5.44, 6.81], "O17": [2.08, 1.24, 6.97], "O18": [3.14, 10.77, 6.29], "O19": [2.69, 3.73, 0.5], "O20": [10.22, 3.77, 8.01], "O21": [8.09, 3.7, -0.16], "O22": [11.34, 9.87, 0.41], "O23": [8.19, 1.07, -0.55], "O24": [7.39, 6.51, 1.95], "O25": [7.14, 1.1, 5.07], "O26": [2.71, 5.65, 10.67], "O27": [1.07, 5.8, 0.58], "O28": [11.13, 7.71, 5.82], "O29": [10.66, 0.18, 4.89], "O30": [2.34, 1.82, 2.39], "O31": [4.39, 5.68, 4.0], "O32": [10.57, 6.44, 10.13], "O33": [2.72, 7.92, 7.86], "O34": [10.15, 0.17, 10.63], "O35": [3.76, 1.35, 0.21], "O36": [8.92, 3.07, 5.81], "O37": [5.31, 3.92, 5.64], "O38": [3.78, 5.61, 7.1], "O39": [8.96, 4.37, 2.26], "O40": [5.44, 11.28, 0.52], "O41": [9.53, -0.34, 1.28], "O42": [0.64, 4.11, 9.96], "O43": [2.88, 8.02, 0.55], "O44": [6.59, 4.36, 3.34], "O45": [10.07, 8.13, 8.19], "O46": [5.7, 10.63, 5.77], "O47": [10.46, 4.79, 0.2], "O48": [4.04, 7.93, 10.1], "O49": [5.84, 2.22, 9.77], "O50": [2.49, 10.02, 9.41], "O51": [0.55, 3.34, 7.46], "O52": [8.44, 6.0, 4.28], "O53": [2.68, 3.6, 5.96], "O54": [6.37, 9.0, 1.28], "O55": [4.45, 3.1, 7.88], "O56": [3.46, 1.0, 4.77], "O57": [0.42, 8.62, 10.13], "O58": [10.0, 2.28, 0.91], "O59": [5.52, 7.82, 3.32], "O60": [1.1, 1.72, 0.12], "O61": [11.25, 7.17, 1.14], "O62": [8.12, 10.59, 4.76], "O63": [6.15, 10.86, 3.13], "O64": [8.51, 7.96, 6.07], "O65": [1.36, 9.08, 2.39], "O66": [5.13, 0.51, 7.88], "O67": [4.7, 9.65, 8.07], "O68": [0.16, 11.23, 9.79], "O69": [-0.16, 0.5, 3.05], "O70": [0.94, 11.39, 4.85], "O71": [10.65, 9.41, 2.6], "O72": [1.41, 6.48, 6.14], "Si73": [6.69, 2.12, 11.11], "Si74": [2.58, 0.16, 5.86], "Si75": [11.22, 7.31, 8.96], "Si76": [-0.22, 8.99, 2.05], "Si77": [2.59, 9.38, 1.37], "Si78": [11.45, 6.03, 0.0], "Si79": [4.05, 4.07, 6.67], "Si80": [5.48, 10.26, 1.8], "Si81": [9.93, 8.48, 6.62], "Si82": [5.12, 0.99, 1.01], "Si83": [1.14, 10.05, 10.3], "Si84": [6.65, 11.24, 4.6], "Si85": [9.39, 3.79, 0.82], "Si86": [8.01, 1.81, 6.27], "Si87": [10.57, 10.74, 1.59], "Si88": [7.88, 6.53, 5.71], "Si89": [9.61, 0.86, 0.18], "Si90": [4.62, 10.83, 6.95], "Si91": [1.51, 4.69, 11.2], "Si92": [9.32, 11.23, 5.64], "Si93": [5.01, 7.03, 4.63], "Si94": [6.11, 7.49, 1.82], "Si95": [2.91, 6.91, 6.63], "Si96": [7.85, 5.31, 2.94], "Si97": [2.47, 2.16, 0.8], "Si98": [-0.25, 3.35, 8.85], "Si99": [0.13, 0.71, 4.62], "Si100": [1.46, 2.62, 6.36], "Si101": [9.59, 4.33, 6.61], "Si102": [5.17, 4.27, 4.07], "Si103": [5.61, 2.02, 8.21], "Si104": [-0.3, 0.79, 10.53], "Si105": [3.52, 8.88, 8.88], "Si106": [3.64, 1.73, 3.36], "Si107": [3.45, 6.96, 11.27], "Si108": [-0.07, 6.61, 6.78], "Au109": [9.07, 8.02, -0.02]}}, "gap_in_hse06_ev": 7.48, "gap_in_r2scan_ev": 6.37, "levels": [{"charges": "+2/+1", "above_valence_edge_in_hse06_ev": -0.12, "below_conduction_edge_in_hse06_ev": 7.6, "above_valence_edge_in_r2scan_ev": -0.78, "notes_on_hse06": ["Here it lies below the valence edge, so charge +2 is at best metastable."]}, {"charges": "+1/0", "above_valence_edge_in_hse06_ev": 4.12, "below_conduction_edge_in_hse06_ev": 3.36, "above_valence_edge_in_r2scan_ev": 3.33}, {"charges": "0/−1", "above_valence_edge_in_hse06_ev": 4.09, "below_conduction_edge_in_hse06_ev": 3.4, "above_valence_edge_in_r2scan_ev": 3.08}, {"charges": "+1/−1", "above_valence_edge_in_hse06_ev": 4.1, "below_conduction_edge_in_hse06_ev": 3.38, "above_valence_edge_in_r2scan_ev": 3.2}], "vertical_levels": [{"from_charge": "+2", "to_charge": "+1", "above_valence_edge_in_hse06_ev": 1.02, "below_conduction_edge_in_hse06_ev": 6.46}, {"from_charge": "+1", "to_charge": "+2", "above_valence_edge_in_hse06_ev": -0.89, "below_conduction_edge_in_hse06_ev": 8.38, "notes_on_hse06": ["Here it lies within the valence band."]}, {"from_charge": "+1", "to_charge": "0", "above_valence_edge_in_hse06_ev": 6.74, "below_conduction_edge_in_hse06_ev": 0.74}, {"from_charge": "0", "to_charge": "+1", "above_valence_edge_in_hse06_ev": 2.17, "below_conduction_edge_in_hse06_ev": 5.31}, {"from_charge": "0", "to_charge": "−1", "above_valence_edge_in_hse06_ev": 6.41, "below_conduction_edge_in_hse06_ev": 1.07}, {"from_charge": "−1", "to_charge": "0", "above_valence_edge_in_hse06_ev": 1.69, "below_conduction_edge_in_hse06_ev": 5.79}], "u_by_charge_in_hse06_ev": {"+1": 4.24, "0": -0.03}, "states_in_hse06": [{"charge": "+2", "unpaired_electrons": 1, "carriers": "on or beside the defect", "formation_energy_in_r2scan_ev": 0.53, "correction_included_in_hse06_ev": 2.19, "bonds_of_the_added_Au": "O at 2.03, O at 2.06, O at 2.38 Å", "atoms_with_most_spin": [{"atom": "Au109", "spin": 0.64}, {"atom": "O28", "spin": 0.15, "from_the_added_atom_angstrom": 2.4, "bonds": "Si at 1.70, Si at 1.71, Au at 2.38 Å"}], "unpaired_electrons_tried_in_either_method": [1], "starts": {"HSE06": 2, "r²SCAN": 22}, "largest_force_ev_per_angstrom": 0.027, "relaxed_positions_of_atoms_that_moved_over_0.15_angstrom": {"O7": [4.71, 0.77, 2.53], "O11": [4.44, 3.11, 3.36], "O13": [9.92, 10.08, 6.59], "O14": [-0.02, 6.76, 8.32], "O21": [8.08, 3.7, -0.01], "O28": [10.83, 7.7, 5.73], "O39": [9.04, 4.46, 2.34], "O44": [6.7, 4.48, 3.54], "O52": [8.49, 6.26, 4.28], "O58": [9.97, 2.24, 1.05], "O64": [8.3, 8.0, 6.22], "O69": [-0.15, 0.35, 3.12], "O71": [10.7, 9.23, 2.6], "O72": [1.3, 6.64, 6.06], "Si76": [-0.11, 8.89, 1.96], "Si81": [9.74, 8.51, 6.75], "Si88": [7.74, 6.55, 5.81], "Au109": [9.68, 7.81, 3.64]}}, {"charge": "+1", "unpaired_electrons": 0, "carriers": "on or beside the defect", "lowest_of_the_charges_tried_at_fermi_levels": "below 4.10 eV", "formation_energy_in_r2scan_ev": -0.25, "correction_included_in_hse06_ev": 0.67, "bonds_of_the_added_Au": "O at 2.06, O at 2.10 Å", "unpaired_electrons_tried_in_either_method": [0, 2], "starts": {"HSE06": 1, "r²SCAN": 19}, "largest_force_ev_per_angstrom": 0.011, "relaxed_positions_of_atoms_that_moved_over_0.15_angstrom": {"O11": [4.34, 3.15, 3.38], "O13": [9.95, 10.08, 6.63], "O19": [2.8, 3.7, 0.39], "O44": [6.69, 4.39, 3.56], "O52": [8.42, 6.26, 4.22], "O64": [8.41, 7.97, 6.23], "Si81": [9.85, 8.49, 6.77], "Au109": [9.48, 7.89, 3.42]}}, {"charge": "0", "unpaired_electrons": 1, "carriers": "on or beside the defect", "formation_energy_in_r2scan_ev": 3.08, "bonds_of_the_added_Au": "none", "atoms_with_most_spin": [{"atom": "Au109", "spin": 0.77}], "unpaired_electrons_tried_in_either_method": [1], "starts": {"HSE06": 1, "r²SCAN": 22}, "largest_force_ev_per_angstrom": 0.011, "relaxed_positions_of_atoms_that_moved_over_0.15_angstrom": {"Au109": [12.54, 4.56, 2.94]}}, {"charge": "−1", "unpaired_electrons": 0, "carriers": "on or beside the defect", "lowest_of_the_charges_tried_at_fermi_levels": "above 4.10 eV", "formation_energy_in_r2scan_ev": 6.16, "correction_included_in_hse06_ev": 0.03, "bonds_of_the_added_Au": "Si at 2.27 Å", "unpaired_electrons_tried_in_either_method": [0], "starts": {"HSE06": 1, "r²SCAN": 29}, "largest_force_ev_per_angstrom": 0.014, "relaxed_positions_of_atoms_that_moved_over_0.15_angstrom": {"O3": [6.29, 6.9, 5.58], "O4": [5.4, 6.59, 0.2], "O5": [3.72, 9.71, 2.45], "O6": [6.22, 1.75, 0.66], "O7": [4.87, 1.17, 2.71], "O8": [9.1, 0.73, 6.83], "O11": [4.1, 3.58, 3.36], "O13": [9.99, 10.11, 6.69], "O15": [2.13, 10.33, 0.36], "O18": [3.33, 10.93, 6.14], "O19": [2.81, 3.66, 0.33], "O21": [8.01, 3.57, 0.01], "O23": [8.29, 1.02, -0.66], "O24": [7.41, 6.37, 1.83], "O27": [1.04, 5.63, 0.59], "O29": [10.92, 0.04, 5.06], "O30": [2.4, 1.98, 2.41], "O31": [4.75, 6.1, 3.62], "O33": [2.63, 8.13, 7.71], "O34": [10.21, 0.1, 10.75], "O35": [3.76, 1.14, 0.35], "O37": [5.13, 4.31, 5.56], "O38": [3.64, 5.72, 7.24], "O40": [5.22, 10.93, 0.94], "O43": [3.13, 7.92, 0.62], "O46": [5.94, 10.74, 5.94], "O47": [10.43, 4.63, 0.16], "O48": [3.94, 7.93, 9.92], "O51": [0.41, 3.22, 7.42], "O53": [2.58, 3.7, 6.06], "O54": [6.27, 8.77, 1.37], "O55": [4.54, 3.23, 7.81], "O56": [3.53, 1.36, 4.83], "O58": [9.95, 2.17, 1.01], "O59": [5.54, 8.66, 3.7], "O61": [11.14, 7.0, 1.13], "O62": [8.27, 10.67, 4.77], "O65": [1.29, 8.79, 2.32], "O70": [1.18, 11.46, 4.67], "Si74": [2.72, 0.31, 5.77], "Si76": [-0.29, 8.82, 2.03], "Si77": [2.6, 9.21, 1.44], "Si78": [11.42, 5.87, 0.0], "Si79": [3.98, 4.24, 6.68], "Si80": [5.39, 9.79, 2.32], "Si82": [5.12, 0.69, 1.19], "Si90": [4.73, 10.95, 6.97], "Si93": [5.1, 7.41, 4.54], "Si94": [6.74, 7.37, 0.74], "Si102": [5.17, 4.59, 3.97], "Si106": [3.71, 2.02, 3.37], "Si107": [3.51, 6.91, 11.11], "Au109": [8.23, 7.7, -0.95]}}], "notes_on_the_results": {"warnings": ["HSE06 often shares a hole between two O in silica, as at five of our six sites of Al there, where spin resonance finds it on one."]}}